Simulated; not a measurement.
{"formula": "Ga3AlP4", "space_group": "I-42m", "property": "core-level shift in X-ray photoemission", "of": {"line": "Ga 2p", "reference": "gallium, in space group 64"}, "method": {"name": "r²SCAN without spin–orbit coupling, with a core electron taken out of one atom in a supercell of 64 atoms, and the valence electrons relaxed (ΔSCF). Our own script subtracts the reference crystal's result", "program": "VASP 6.6.1, with our DFT code and pydefect 0.10.1 for a charged supercell's images", "known_error": "In our tests on 31 lines of mostly covalent crystals with a gap and no oxygen or halogen, it missed the measured shifts by 0.3 eV on average, usually too high, and by about 0.9 in diamond, AlN and ZnS, while in ionic oxides most shifts were about 1 eV too high."}, "notes": ["The hole leaves the supercell charged. The screening part includes a correction of +0.21 eV for its periodic images, with the electrons' permittivity of 8.8 that our DFT code gives in r²SCAN.", "Counted from the valence band's top, as the known error's measurements of such crystals are too, a shift tells as much of that top as of the atom's charge. Counted from the Fermi level, as most spectra are, the line would lie higher by up to that top's real distance from the conduction band. The top is r²SCAN's, whose error differs between kinds of state, so a small shift between two crystals with unlike tops may be the functional's.", "The sites of Ga are numbered as the structure lists them, and a value without a site is the mean over its atoms.", "A positive shift is a higher binding energy than the reference's. The initial-state part is from the level's depth in the ground state, and the screening part is positive where the hole is screened less well than in the reference. Satellites, vibrations and surfaces are left out.", "The level's depth is from the crystal's own cell, and the screening part from two runs of the supercell with the same settings, with the hole and without. There the hole's atom is a species of its own, and the others may have softer PAW files.", "The reference was calculated at its measured structure.", "The remaining notes are on the crystal's structure and ground state.", "The gap in r²SCAN is typically 20 to 30% too narrow, by our tests."], "values": {"binding_energy_from_the_valence_band_top_eV": 1116.38, "binding_energy_shift_eV": -0.02, "initial_state_part_eV": -0.72, "screening_part_eV": 0.69, "binding_energy_from_the_valence_band_top_by_site_eV": {"Ga1": 1116.37, "Ga2": 1116.38}, "binding_energy_shift_by_site_eV": {"Ga1": -0.03, "Ga2": -0.02}, "initial_state_part_by_site_eV": {"Ga1": -0.72, "Ga2": -0.71}, "screening_part_by_site_eV": {"Ga1": 0.69, "Ga2": 0.69}, "counted_from": "the valence band's top", "reference_counted_from": "the Fermi level"}, "structure": {"cell": {"a": 5.459, "c": 10.918}, "sites": [["Ga", "2a", 0, 0, 0], ["Ga", "4d", 0, 0.5, 0.25], ["Al", "2b", 0, 0, 0.5], ["P", "8i", 0.2503, 0.2503, 0.375]], "relaxed_in": "r²SCAN", "starting_structure": "a calculated one from the Alexandria database"}, "ground_state": {"method": "r²SCAN", "program": "our DFT code", "energy_above_hull_meV_per_atom": 3, "magnetic_order": "none"}, "run_times": {"this_property": ["Our DFT code, r²SCAN DFPT permittivity and Born charges with their ground state (8 atoms, 147 k-points, 147-point k-mesh for the density and further k-points of its own for the field's response): 8 s on 16 vCPUs (AMD EPYC).", "pydefect, image-charge correction: 1 s on 4 vCPUs (Intel Xeon).", "Its runs, timed or not, include those on its reference."]}}